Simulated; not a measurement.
{"material": "amorphous As₂₅Ge₇Sb₆Te₆₂", "nominal_atomic_percent": {"As": 25.0, "Ge": 7.0, "Sb": 6.0, "Te": 62.0}, "how_its_cells_were_made": "A learned potential (a NEP) cooled 6 melts of about 100 atoms (starting temperature 1200 K) at 0.7 K/ps, under 0.3 GPa, and another, PET-MAD, annealed them. VASP, in r²SCAN+rVV10 without spin, then relaxed each glass's atoms and volume at 0 K. The melts were cooled under a load, which was chosen to bring six trial glasses near their measured densities. So fast a quench leaves more disorder than a real glass has, and the composition may really crystallise or unmix.", "cell": "Number 6 of 6. One cell's values scatter about the glass's.", "atoms_in_the_cell": {"As": 26, "Ge": 7, "Sb": 6, "Te": 64}, "structure": {"method": "A learned potential's quench, last relaxed in r²SCAN+rVV10 by our DFT code.", "cubic_cell_side_angstrom": 15.221, "positions_angstrom": {"As": [[11.97, 5.91, 4.06], [0.51, 2.67, 2.0], [7.44, 9.28, 14.82], [0.03, 0.11, 4.99], [6.05, 9.46, 8.26], [8.02, 14.87, 13.04], [7.05, 14.47, 10.69], [14.55, 4.87, 13.02], [4.86, 0.65, 0.9], [7.78, 10.92, 7.22], [5.36, 13.52, 1.55], [2.84, 7.47, 3.42], [10.69, 5.87, 14.32], [8.96, 11.47, 9.35], [5.29, 6.1, 13.03], [9.17, 8.88, 6.53], [0.91, 3.28, 11.91], [12.78, 3.12, 13.28], [7.13, 1.63, 1.08], [12.82, 8.69, 8.33], [6.34, 4.02, 1.06], [7.67, 1.23, 3.49], [12.56, 7.55, 14.21], [12.1, 4.38, 9.67], [6.95, 11.94, 10.78], [12.14, 4.2, 0.18]], "Ge": [[2.0, 5.27, 10.88], [12.78, 15.11, 2.03], [8.71, 4.39, 1.64], [8.93, 13.95, 9.13], [14.95, 10.88, 11.17], [2.79, 12.45, 9.93], [13.64, 5.83, 10.93]], "Sb": [[3.88, 10.18, 6.86], [11.43, 8.55, 4.01], [5.05, 2.52, 11.76], [13.01, 11.6, 14.69], [7.86, 2.34, 7.33], [15.11, 4.06, 5.71]], "Te": [[5.36, 13.94, 4.18], [2.4, 5.7, 15.14], [14.81, 13.84, 0.82], [5.75, 11.12, 13.86], [3.04, 7.41, 6.79], [5.3, 15.21, 13.52], [10.7, 1.97, 7.29], [12.87, 9.93, 6.04], [12.27, 7.94, 11.62], [2.18, 7.15, 12.71], [14.59, 1.73, 7.32], [4.67, 10.52, 4.17], [10.22, 11.87, 4.46], [15.03, 9.89, 13.58], [8.4, 12.25, 13.21], [11.73, 12.94, 11.62], [2.89, 12.67, 1.14], [4.44, 5.06, 9.79], [5.02, 12.74, 8.6], [3.51, 4.11, 7.33], [5.76, 7.34, 0.11], [2.52, 13.34, 12.37], [7.71, 2.31, 10.12], [14.76, 1.54, 15.1], [6.25, 7.83, 11.35], [13.93, 2.5, 9.93], [7.04, 7.33, 6.91], [10.72, 13.67, 0.77], [1.93, 13.75, 6.11], [8.86, 3.55, 4.12], [14.97, 13.44, 11.8], [13.66, 2.7, 3.64], [3.91, 10.05, 0.61], [2.99, 4.84, 3.16], [0.91, 13.97, 8.69], [10.98, 9.5, 14.94], [5.17, 1.54, 4.22], [12.88, 5.6, 6.49], [13.2, 13.68, 4.38], [11.16, 0.04, 9.48], [2.94, 0.81, 9.99], [7.08, 9.29, 3.55], [14.27, 11.17, 1.91], [1.85, 0.68, 3.19], [7.06, 4.1, 13.15], [10.38, 14.53, 5.53], [10.67, 3.95, 11.77], [2.87, 3.09, 13.8], [10.32, 7.92, 8.68], [5.75, 4.72, 3.64], [13.69, 7.41, 2.7], [8.42, 11.39, 2.39], [1.89, 10.01, 9.91], [13.1, 11.16, 9.3], [0.34, 6.44, 9.24], [9.72, 6.78, 1.42], [10.08, 2.57, 0.34], [1.58, 8.34, 1.19], [4.14, 1.42, 7.65], [0.83, 7.72, 5.05], [8.63, 8.5, 12.62], [7.75, 14.52, 6.85], [7.79, 4.98, 8.86], [11.14, 14.93, 13.53]]}}, "density": {"method": "The volume that VASP's r²SCAN+rVV10 gave after the learned potential's quench.", "known_error": "It was about 4% under the measured density in 32 chalcogenide glasses and films.", "g_per_cm3": 5.35}, "thermal_conductivity": {"method": "Calculated by the harmonic theory of Allen and Feldman, in r²SCAN+rVV10 without spin, by our plane-wave PAW DFT code. That relaxed the cell's atoms again at its volume, to 0.003 eV/Å, and found its force constants by perturbation theory, at 300 eV and Γ. They were interpolated to 4×4×4 wavevectors. The long-ranged forces of the Born charges are left out in this cell, where the filled and empty levels at that k-point, which may be a defect's, lie within 0.5 eV, and the levels there are smeared by 0.05 eV. A mode's diffusivity sums its couplings to the others by the heat flux, and we gave that sum's delta function a Gaussian's standard deviation of 0.28 meV, which is four spacings of the lower half of the modes. The modes have Bose–Einstein statistics, and the structure is frozen at every temperature. Anharmonicity, the long free paths of sound waves, any electrons' heat and a film's interfaces are left out.", "known_error": "It usually reads low, and it failed its check on changes. For about 35 chalcogenide glasses and films at room temperature, it gave a median of about 0.75 of the measured value, and 0.6 to 1.15 for eight in ten. Most bulk selenides read about 0.7, as did Ge₂Sb₂Te₅, the best-measured film, while one laboratory's films and two Te-rich glasses mostly read high. It followed the changes among bulk Ge–Ga–Se glasses, but among like tellurides it did worse than assuming none. Other temperatures are unchecked, and many such glasses soften or crystallise below 600 K.", "cautions": ["Some of these results are doubtful; see the notes after them."], "at_300_k_w_per_m_k": 0.128, "along_x_y_and_z_at_300_k_w_per_m_k": [0.123, 0.134, 0.126], "by_temperature_w_per_m_k": {"100 K": 0.121, "150 K": 0.125, "200 K": 0.127, "250 K": 0.127, "300 K": 0.128, "400 K": 0.128, "500 K": 0.128, "600 K": 0.128}, "notes_on_the_results": {"cautions": ["In this cell, some interpolated modes away from Γ are imaginary, and are left out."]}}, "run_times": ["r²SCAN+rVV10 relaxation, perturbation theory and Allen–Feldman sums in our DFT code (103 atoms): 3,807 s on 16 vCPUs (AMD EPYC)."]}